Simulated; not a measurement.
{"series": "Ce on Mo's site in different crystals", "what_changes": "the host, in order of its band gap", "about": "These values are gathered from the members' own records, and the series may have further members that aren't given here. A pair of members is compared in the methods that have both. The methods disagree on it if two put it in opposite orders, each by more than any stated margin, and it's otherwise too close to tell if one is within that margin. Signs are counted likewise. A percentage is null where the mean size is within the margin. Agreement between methods doesn't show that they're right.", "quantities": [{"quantity": "the acceptor level, at which it turns negative, in eV above the valence-band top", "methods_and_checks": ["Each member is one guest atom in a supercell at one k-point, corrected for the cell's size, and usually by a larger cell in r²SCAN, which in narrow gaps has four. With VASP its structures were searched for in PBEsol and relaxed in r²SCAN, with rVV10 where that is named. The hybrids HSE06 and DD-RSH-CAM, in our DFT code, start mainly from those and from each other's, and r²SCAN's levels are set against HSE06's band edges, so the three aren't independent. Spin–orbit coupling is left out. Where an element has several sites, members may be on different ones. A value that isn't settled is left out, and the members' own records have further doubts. On 104 measured levels r²SCAN was 14% of the gap off on average, which passed our mark. It missed on 3d metals on a site and in Ge. On 105 measured levels HSE06 was 13% of the gap off on average, which passed our mark. It missed on 3d metals on a site, on interstitials and in Ge. On 98 measured levels DD-RSH-CAM was 16% of the gap off on average, which passed our mark. It missed on 3d metals on a site, on interstitials, in Ge, on single acceptors, on interstitial hydrogen and on 3d metals. The tests of the method as it's run here weren't blind: the calculation, and our rules for which values count, were refined after results on those cases had been seen, though nothing was fitted to them. In earlier blind tests against measurement, all three passed our mark on hydrogen and missed it on single donors, and r²SCAN passed it on 3d metals and missed it on single acceptors. A level in the gap is never negative, so the tally of signs says nothing here."], "members": [{"member": "MoTe2 (P6_3/mmc)", "r²SCAN+rVV10": 0.39, "HSE06": 0.23, "DD-RSH-CAM": 0.22}, {"member": "MoSe2 (P6_3/mmc)", "r²SCAN+rVV10": 0.23, "HSE06": 0.11, "DD-RSH-CAM": 0.12}, {"member": "MoS2 (P6_3/mmc)", "r²SCAN+rVV10": 0.31, "HSE06": 0.1, "DD-RSH-CAM": 0.13}], "agreement": {"margin": 0.05, "all methods": {"on_each_member's_sign": {"agree": 3, "disagree": 0}, "on_each_pair's_order": {"agree": 2, "disagree": 0, "too_close_to_tell": 1}}, "HSE06 against r²SCAN+rVV10": {"on_each_member's_sign": {"agree": 3, "disagree": 0}, "on_each_pair's_order": {"agree": 2, "disagree": 0, "too_close_to_tell": 1}, "mean_difference": -0.163, "mean_absolute_difference_as_percent_of_the_mean_size": 52.7, "mean_absolute_difference_in_changes_between_members_as_percent_of_their_mean_size": 56.2}, "DD-RSH-CAM against r²SCAN+rVV10": {"on_each_member's_sign": {"agree": 3, "disagree": 0}, "on_each_pair's_order": {"agree": 2, "disagree": 0, "too_close_to_tell": 1}, "mean_difference": -0.153, "mean_absolute_difference_as_percent_of_the_mean_size": 49.5, "mean_absolute_difference_in_changes_between_members_as_percent_of_their_mean_size": 43.7}}}, {"quantity": "formation energy from the elements at 0 K, with the Fermi level in mid-gap, in eV", "methods_and_checks": ["The guest comes from its element at 0 K, and any atom that it replaces returns to its own, so no compound limits their chemical potentials. The Fermi level is in the middle of HSE06's gap, and each method has its own lowest charge there. The elements have r²SCAN's structures and magnetic orders in each method, but for weak moments and moves worth under 0.05 eV, and any change that r²SCAN found in a larger supercell is added in each. Unless it's noted otherwise, the r²SCAN and rev-vdW-DF2 values are VASP's, shifted by our DFT code's difference from it on single points in r²SCAN. The HSE06 value comes from the same code and supercells as its levels, with no dispersion forces. The rev-vdW-DF2 value comes from single points in VASP on r²SCAN's structures and spins, at each charge within 0.5 eV of the lowest in r²SCAN. HSE06's and rev-vdW-DF2's formation energies haven't been checked against measurements."], "members": [{"member": "MoTe2 (P6_3/mmc)", "note": "The charge in mid-gap is −1 in r²SCAN+rVV10, −2 in HSE06, −2 in rev-vdW-DF2. HSE06's value rests on elemental Ce and Mo, and a hybrid is poorly suited to a metal with partly filled d bands.", "r²SCAN+rVV10": -0.78, "HSE06": -1.33, "rev-vdW-DF2": -0.65}, {"member": "MoSe2 (P6_3/mmc)", "note": "HSE06's value rests on elemental Ce and Mo, and a hybrid is poorly suited to a metal with partly filled d bands.", "r²SCAN+rVV10": -0.22, "HSE06": -0.79, "rev-vdW-DF2": -0.03}, {"member": "MoS2 (P6_3/mmc)", "note": "HSE06's value rests on elemental Ce and Mo, and a hybrid is poorly suited to a metal with partly filled d bands.", "r²SCAN+rVV10": 0.4, "HSE06": -0.19, "rev-vdW-DF2": 0.48}], "agreement": {"margin": 0.1, "all methods": {"on_each_member's_sign": {"agree": 1, "disagree": 1, "too_close_to_tell": 1}, "on_each_pair's_order": {"agree": 3, "disagree": 0}}, "HSE06 against r²SCAN+rVV10": {"on_each_member's_sign": {"agree": 2, "disagree": 1}, "on_each_pair's_order": {"agree": 3, "disagree": 0}, "mean_difference": -0.57, "mean_absolute_difference_as_percent_of_the_mean_size": 122.1, "mean_absolute_difference_in_changes_between_members_as_percent_of_their_mean_size": 3.4}, "rev-vdW-DF2 against r²SCAN+rVV10": {"on_each_member's_sign": {"agree": 2, "disagree": 0, "too_close_to_tell": 1}, "on_each_pair's_order": {"agree": 3, "disagree": 0}, "mean_difference": 0.133, "mean_absolute_difference_as_percent_of_the_mean_size": 28.6, "mean_absolute_difference_in_changes_between_members_as_percent_of_their_mean_size": 9.3}}}]}